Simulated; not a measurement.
{"formula": "InGa2Te3", "space_group": "C2/m", "property": "point defect", "of": {"defect": "I on Te's site", "site": ["Te", "4i", 0.4665, 0, 0.6842]}, "method": {"name": "DD-RSH-CAM supercell at one k-point, with the atoms held where r²SCAN+rVV10 left them after a search in PBEsol, and corrected for its size", "program": "VASP 6.6.1, with our DFT code for the band gap and the permittivities, and pydefect 0.10.1 for the correction", "known_error": "Seventeen donors' levels were 0.19 eV from measured ones on average, but the six deeper than 0.1 eV were 0.4 off and the worst 1.7."}, "notes": ["Charges from +1 to −1 were calculated, in a supercell of 48 atoms whose images lie 10.9 Å apart. There, at one mean-value k-point, away from Γ, VASP relaxed 14 defect structures with PBEsol, and then, with r²SCAN+rVV10, the best at each charge that the defect held. A relaxation stops, often at its first step in the second functional, once it is predicted to gain under 4 meV more in the first or 8 meV in the second, and that gain is counted. One that runs out of steps may have up to 50 meV left. The size correction (after Kumagai and Oba) uses a static permittivity of 8.2 to 12.7 by axis. Of three sites it is on the one that is lowest at a charge of +1, by 0.14 and 0.23 eV in PBEsol. Its other charges were started only there, and on another site its levels may differ.", "Only the nearest neighbours are listed, so longer bonds may be left out.", "The remaining notes are on the crystal's structure and ground state.", "The gap in r²SCAN+rVV10 is typically 20 to 30% too narrow, by our tests."], "structure": {"cell": {"a": 17.896, "b": 4.152, "c": 10.808, "beta": 105.94}, "sites": [["In", "4i", 0.1398, 0, 0.4216], ["Ga", "4i", 0.243, 0, 0.2928], ["Ga", "4i", 0.4387, 0, 0.9159], ["Te", "4i", 0.1509, 0, 0.0534], ["Te", "4i", 0.1604, 0, 0.6903], ["Te", "4i", 0.4665, 0, 0.6842]], "relaxed_in": "r²SCAN+rVV10", "starting_structure": "a calculated one, made by putting other elements into a structure from the Materials Project or the Crystallography Open Database and relaxing it with the learned potential PET-OMat"}, "values": {"host_band_gap_eV": 1.81, "stable_charges": [1, -1], "transition_levels": [{"charges": "+1/-1", "above_valence_band_eV": 1.28, "below_conduction_band_eV": 0.52}]}, "ground_state": {"method": "r²SCAN+rVV10", "program": "our DFT code", "energy_above_hull_meV_per_atom": 18, "magnetic_order": "none"}, "notes_on_the_results": {"notes": ["VASP then ran DD-RSH-CAM on three of the defect's structures and on the perfect cell, with the atoms held. Those are the states that were stable in r²SCAN or might become so, and the hybrid hasn't tested any other charge. The valence-band top is the perfect cell's highest level, moved by r²SCAN's step from its k-point to the true top, and the gap of 1.8 eV is DD-RSH-CAM's by our DFT code. These values leave out spin–orbit coupling, which narrows the ground state's gap by 0.06 eV. DD-RSH-CAM's share of exact exchange falls from 100% at short range to 11% at long range, which is the inverse of the crystal's electronic permittivity, and is half way between at 0.4 Å.", "As the Fermi level rises through the gap, the defect's charge goes from +1 to −1. (+1/−1) lies 1.28 eV above the valence-band top and 0.52 eV below the conduction-band bottom. It takes more than one electron at once (negative U), and there the charge 0 lies 0.26 eV higher.", "Counting from the valence-band top, the study from r²SCAN+rVV10's energies, in HSE06's gap of 1.6 eV, has (+1/−1) at 1.08 eV. That puts (+1/−1) 0.54 eV below HSE06's conduction-band bottom.", "At a charge of +1, it has 1 Ga at 2.85 Å and 2 In at 3.01 Å, where Te had 1 Ga at 2.68 Å and 2 In at 2.84 Å. At a charge of −1, it has 1 Ga at 2.67 Å, where Te had 1 Ga at 2.68 Å and 2 In at 2.84 Å (of which 2 In are now 3.29 to 3.33 Å away), and lies 1.1 Å off the site."]}, "run_times": {"this_property": ["Our DFT code, r²SCAN DFPT permittivity and Born charges with their ground state (12 atoms, 60 k-points, further k-points of its own for the field's response): 93 s on 16 vCPUs (AMD EPYC).", "Our DFT code, RPA@r²SCAN dielectric matrix at one q-point with its ground state (12 atoms, 3 k-points, 1,610 empty bands, 150 eV screening cutoff): 1.7 min on 16 vCPUs (Intel Xeon).", "Our DFT code, DD-RSH-CAM single point (12 atoms, 60 k-points): 2.8 min on 32 vCPUs (Intel Xeon).", "Our DFT code, DD-RSH-CAM's screened stand-in single point with band energies (12 atoms, 60 k-points, bands at 6 k-points): 4.7 min on 32 vCPUs (Intel Xeon).", "Our DFT code, r²SCAN single point, 2 runs (12 atoms): 10 s (24 k-points) and 35 s (120 k-points) on 4 vCPUs (Intel Xeon).", "Our DFT code, r²SCAN single point with band energies, 4 runs (12 atoms, 24 k-points): from 15 s (bands at 12 k-points) to 30 s (bands at 41 k-points) on 4 vCPUs (Intel Xeon), summing to 86 s.", "Our DFT code, HSE06 single point with band energies (12 atoms, 60 k-points, bands at 6 k-points): 4.6 min on 32 vCPUs (Intel Xeon).", "Our DFT code, r²SCAN single point with band energies (12 atoms, 60 k-points, bands at 4 k-points): 15 s on 4 vCPUs (Intel Xeon 6975P-C).", "Our DFT code, r²SCAN DFPT Γ-point phonons, permittivity and Born charges with their ground state (12 atoms, 60 k-points, further k-points of its own for the field's response): 2.4 min on 16 vCPUs (AMD EPYC).", "pydefect, finite-size charge corrections, 15 runs: 2 to 3 s each on 4 vCPUs, summing to 35 s.", "Its runs, timed or not, include those on the perfect crystal, and the semilocal search for the defect's structures."]}}